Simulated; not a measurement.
{"formula": "In2O3", "space_group": "R-3c", "property": "point defect", "of": {"defect": "C on O's site"}, "method": {"name": "HSE06 supercell at one k-point, with the atoms held where r²SCAN left them after a search in PBEsol, and corrected for its size", "program": "VASP 6.6.1, with our DFT code for the band gap and the permittivities, and pydefect 0.10.1 for the correction", "known_error": "Only two deep acceptors' levels were checked, which were 0.06 and 0.13 eV deeper than measured."}, "notes": ["Charges from +4 to −2 were calculated, in a supercell of 60 atoms whose images lie 9.7 Å apart. There, at one mean-value k-point, away from Γ, VASP relaxed 21 defect structures with PBEsol, and then, with r²SCAN, the best at each charge that the defect held. A relaxation stops, often at its first step in the second functional, once it is predicted to gain under 4 meV more in the first or 8 meV in the second, and that gain is counted. One that runs out of steps may have up to 50 meV left. The size correction (after Kumagai and Oba) uses a static permittivity of 11.1 to 14.0 by axis.", "VASP then ran HSE06 on six of the defect's structures and on the perfect cell, with the atoms held. Those are the states that were stable in r²SCAN or might become so, and the hybrid hasn't tested any other charge. The valence-band top is the perfect cell's highest level, moved by r²SCAN's step from its k-point to the true top, and the gap of 2.7 eV is HSE06's by our DFT code.", "The remaining notes are on the crystal's structure and ground state.", "The measured crystal that matches it was made under high pressure, and may be only metastable at normal pressure.", "A real form can lie above another if it is made at high pressure or temperature. DFT can also misrank two forms, as r²SCAN puts rutile above anatase, and hcp Co above bcc.", "The gap of an oxide of Zn, Cd, In or tetravalent Sn in r²SCAN is often half the real one."], "caution": "Some of these results are doubtful; see the notes after them.", "structure": {"cell": {"a": 5.508, "c": 14.561}, "sites": [["In", "12c", 0, 0, 0.143], ["O", "18e", 0.2966, 0, 0.25]], "relaxed_in": "r²SCAN", "starting_structure": "a measured one from the Crystallography Open Database"}, "values": {"host_band_gap_eV": 2.74, "stable_charges": [4, 3, 2, 1, -1], "further_charges_may_be_stable": true, "transition_levels": [{"charges": "+4/+3", "above_valence_band_eV": 2.01, "below_conduction_band_eV": 0.73}, {"charges": "+3/+2", "above_valence_band_eV": 2.49, "below_conduction_band_eV": 0.25}, {"charges": "+2/+1", "above_valence_band_eV": 2.66, "below_conduction_band_eV": 0.07, "kind": "shallow donor"}, {"charges": "+1/-1", "above_valence_band_eV": 2.67, "below_conduction_band_eV": 0.07}]}, "ground_state": {"method": "r²SCAN", "program": "our DFT code", "energy_above_hull_meV_per_atom": 21, "magnetic_order": "none"}, "notes_on_the_results": {"notes": ["As the Fermi level rises through the gap, the defect's charge goes from +4 to +3, then +2, then +1, then −1. (+4/+3) lies 2.01 eV above the valence-band top and 0.73 eV below the conduction-band bottom. (+3/+2) lies 2.49 eV above the valence-band top and 0.25 eV below the conduction-band bottom. (+2/+1) is shallow: no deeper state of its electron was found, and a hydrogen-like model with a calculated band mass of 0.2 free-electron masses binds it by roughly 0.074 eV. (+1/−1) lies 2.67 eV above the valence-band top and 0.07 eV below the conduction-band bottom. It takes more than one electron at once, but there the charge 0 lies 0.05 eV higher by a hydrogen-like estimate, so near that a negative U isn't shown.", "Counting from the valence-band top, the study from r²SCAN's energies, in the same gap, has (+4/+3) at 1.96 eV; (+3/+2) at 2.51 eV; (+2/0) at 2.54 eV; (0/−1) at 2.58 eV.", "At a charge of −1, with one unpaired electron and 62% of the atoms' spin on one C, it has 4 In at 2.12 to 2.26 Å, where O had 4 In at 2.13 to 2.26 Å. At a charge of +2, it has 2 O at 1.45 Å and 2 In at 2.21 to 2.25 Å, where O had 4 In at 2.13 to 2.26 Å (of which 2 In are now 2.70 to 3.73 Å away), and lies 1.4 Å off the site, and one O atom has moved 1.0 Å towards the defect's site. At a charge of +3, with one unpaired electron and 37% of the atoms' spin on one C, it has 2 O at 1.38 Å and 1 In at 2.33 Å, where O had 4 In at 2.13 to 2.26 Å (of which 3 In are now 2.33 to 3.84 Å away), and lies 1.5 Å off the site, and one O atom has moved 1.0 Å towards the defect's site. At a charge of +4, it has 2 O at 1.30 Å, where O had 4 In at 2.13 to 2.26 Å (of which 4 In are now 2.43 to 3.98 Å away), and lies 1.6 Å off the site, and one O atom has moved 1.0 Å towards the defect's site.", "No charge more positive than +4 was calculated, though it may reach one, so a level may be missing. Only the nearest neighbours are listed, so longer bonds may be left out.", "A charge of 0 came out stable in r²SCAN, and here its energy is only an estimate, so the level that skips it may be false.", "A shallow level's depth isn't the hybrid's own, since the model takes its mass and permittivity from the study in r²SCAN. The level (+1/−1) lies so near the conduction-band bottom that the charge −1 may not be stable. HSE06 often makes so wide a gap too narrow, by a few tenths of an eV or, in the widest, by over 2 eV, so levels may lie further from one edge or both than is given, and one just inside the true gap may be missed.", "The remaining notes are on the crystal's structure and ground state.", "The crystal lies 21 meV per atom above another structure of this formula, a measured one (COD 2310009) in space group Ia-3."]}, "run_times": {"this_property": ["Our DFT code, r²SCAN single point (10 atoms, 4×4×4 k-mesh): 6 s on 4 vCPUs (Intel Xeon Platinum 8488C).", "Our DFT code, HSE06 single point with band energies, 2 runs (10 atoms, 4×4×4 k-mesh, bands at 1 k-point): 9 to 13 s each on 16 vCPUs (AMD EPYC).", "Our DFT code, r²SCAN single point with band energies (10 atoms, 196 k-points, bands at 4 k-points): 11 s on 4 vCPUs (Intel Xeon).", "Our DFT code, r²SCAN DFPT Γ-point phonons, permittivity and Born charges with their ground state (10 atoms, 5×5×5 k-mesh, further k-points of its own for the field's response): 52 s on 4 vCPUs (Intel Xeon 6975P-C).", "pydefect, finite-size charge corrections, 27 runs: 2 s each on 4 vCPUs, summing to 54 s.", "Its runs, timed or not, include those on the perfect crystal, and the semilocal search for the defect's structures."]}}